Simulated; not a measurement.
{"material": "amorphous Si₀.₈Mg₀.₂O₁.₈ on 4H-SiC", "family": "amorphous insulators on GaN and silicon carbide", "design": {"channel": "4H-SiC", "host": "Si", "guest": "Mg", "share": 0.2, "nitrogen": 0}, "what": "one periodic stack of amorphous Si₀.₈Mg₀.₂O₁.₈ and 4H-SiC(0001), with two interfaces", "formula": "Mg8C120H24O84Si152", "method": "Quenched from the melt with the learned potential PET-MAD, and partly relaxed in r²SCAN with the channel's inner planes held. The barriers use this stack's line-up, HSE06 edges for the channel, and dielectric-dependent PBE0 edges for the vibrating glass. The channel is two mirrored halves, whose backs are capped with hydrogen and face each other across a gap.", "check_against_measurements": {"summary": "Barriers for holes were compared with 18 photoemission values from three groups, mostly of simple oxides on GaN. A change of insulator within one group's values was 0.63 eV off, against 1.03 eV for predicting no change, but among the metal oxides alone it was hardly better than predicting no change. Barriers for electrons failed the same check (1.6 eV off, no better than no change), and oxynitrides, the interface's own dipole and the other properties are unchecked.", "properties": {"barrier for holes": {"bar": "missed, with an error in a change of 0.63 eV, where 0.5 was allowed and predicting no change gives 1.03", "least_change_taken_as_resolved": "0.65 eV"}}, "failed": {"barrier for electrons": "an error in a change of 1.63 eV, against a bar of 0.50 and 1.60 for predicting no change"}}, "known_limit": "Against 12 measured cases on GaN and SiC, ten of this method's conduction edges were within about 0.8 eV, as often high as low. MgO's was about 3 eV too low, and that of an oxide of Al and Ti 1.5 eV too high. So a change in the barrier for electrons between insulators was no better than predicting none.", "caveats": ["By our own rule, a cell is partly crystallised if its cations' strongest Bragg peak is over half a perfect crystal's. Glassy ones have 0.15 to 0.4 of it, and some lie between.", "The hybrid's gaps of these glasses can miss those of real films by about 2 eV either way. Silica's is 9.9 eV against a measured 8.9 (Afanas'ev and Stesmans, 2000), and MgO's barriers on GaN are 2.3 eV for holes and 0.1 for electrons, against a measured 1.2 and 2.8 (Supardan and colleagues, 2019)."], "against_photoemission": "This very pair wasn't compared. In the check's SiO₂ on 4H-SiC, the insulator's conduction edge over the channel's valence edge is 0.13 eV above one group's measured value, and the barrier for holes is 0.88 eV above one group's measured value. This design may miss by another amount.", "quench_ps": 13.8, "partly_crystallised": false, "strongest_bragg_peak_of_the_cations": 0.221, "barriers_ev": {"electrons": 3.902, "holes": 1.668}, "r2scan_gap_at_one_k_point_ev": 1.108, "largest_force_left_ev_angstrom": 0.059, "structure_from_learned_potential": {"lattice_angstrom": [[9.228, 5.328, 0.0], [-9.228, 5.328, 0.0], [0.0, 0.0, 46.662]], "sites_fractional": [["Si", 0.9998, 0.4979, 0.5857], ["Si", 0.1625, 0.8291, 0.5886], ["Si", 0.0007, 0.0047, 0.5866], ["Si", 0.163, 0.3292, 0.5867], ["Si", 0.3248, 0.6695, 0.5895], ["Si", 0.3285, 0.1654, 0.5869], ["Si", 0.493, 0.4978, 0.5906], ["Si", 0.6702, 0.8391, 0.5883], ["Si", 0.5002, 0.0063, 0.5877], ["Si", 0.6663, 0.3324, 0.5869], ["Si", 0.831, 0.6665, 0.5802], ["Si", 0.8326, 0.1677, 0.5846], ["C", 0.1624, 0.6663, 0.5733], ["C", 0.329, 0.9976, 0.5746], ["C", 0.1658, 0.1665, 0.5718], ["C", 0.3306, 0.5026, 0.5759], ["C", 0.4987, 0.8346, 0.5761], ["C", 0.499, 0.3345, 0.5755], ["C", 0.6622, 0.6656, 0.5755], ["C", 0.8333, 0.0008, 0.5732], ["C", 0.6651, 0.1679, 0.5724], ["C", 0.8323, 0.5003, 0.5732], ["C", 0.9985, 0.8344, 0.5746], ["C", 0.0005, 0.3336, 0.5722], ["Si", 0.1666, 0.6666, 0.5332], ["Si", 0.3325, 0.9993, 0.5337], ["Si", 0.1665, 0.1669, 0.5326], ["Si", 0.3328, 0.5006, 0.5343], ["Si", 0.4996, 0.8337, 0.5343], ["Si", 0.4993, 0.3334, 0.534], ["Si", 0.6648, 0.6661, 0.5332], ["Si", 0.8334, 0.0005, 0.5329], ["Si", 0.6657, 0.1665, 0.5327], ["Si", 0.8332, 0.4996, 0.5323], ["Si", 0.0008, 0.8342, 0.5328], ["Si", 0.0008, 0.3335, 0.5325], ["C", 0.1667, 0.5, 0.52], ["C", 0.3333, 0.8333, 0.52], ["C", 0.1667, 1.0, 0.52], ["C", 0.3333, 0.3333, 0.52], ["C", 0.5, 0.6667, 0.52], ["C", 0.5, 0.1667, 0.52], ["C", 0.6667, 0.5, 0.52], ["C", 0.8333, 0.8333, 0.52], ["C", 0.6667, 1.0, 0.52], ["C", 0.8333, 0.3333, 0.52], ["C", 0.0, 0.6667, 0.52], ["C", 0.0, 0.1667, 0.52], ["Si", 0.1667, 0.5, 0.4794], ["Si", 0.3333, 0.8333, 0.4794], ["Si", 0.1667, 1.0, 0.4794], ["Si", 0.3333, 0.3333, 0.4794], ["Si", 0.5, 0.6667, 0.4794], ["Si", 0.5, 0.1667, 0.4794], ["Si", 0.6667, 0.5, 0.4794], ["Si", 0.8333, 0.8333, 0.4794], ["Si", 0.6667, 1.0, 0.4794], ["Si", 0.8333, 0.3333, 0.4794], ["Si", 0.0, 0.6667, 0.4794], ["Si", 0.0, 0.1667, 0.4794], ["C", 0.1667, 0.6667, 0.4659], ["C", 0.3333, 0.0, 0.4659], ["C", 0.1667, 0.1667, 0.4659], ["C", 0.3333, 0.5, 0.4659], ["C", 0.5, 0.8333, 0.4659], ["C", 0.5, 0.3333, 0.4659], ["C", 0.6667, 0.6667, 0.4659], ["C", 0.8333, 0.0, 0.4659], ["C", 0.6667, 0.1667, 0.4659], ["C", 0.8333, 0.5, 0.4659], ["C", 0.0, 0.8333, 0.4659], ["C", 0.0, 0.3333, 0.4659], ["Si", 0.1667, 0.6667, 0.4254], ["Si", 0.3333, 0.0, 0.4254], ["Si", 0.1667, 0.1667, 0.4254], ["Si", 0.3333, 0.5, 0.4254], ["Si", 0.5, 0.8333, 0.4254], ["Si", 0.5, 0.3333, 0.4254], ["Si", 0.6667, 0.6667, 0.4254], ["Si", 0.8333, 0.0, 0.4254], ["Si", 0.6667, 0.1667, 0.4254], ["Si", 0.8333, 0.5, 0.4254], ["Si", 0.0, 0.8333, 0.4254], ["Si", 0.0, 0.3333, 0.4254], ["C", 1.0, 0.5, 0.412], ["C", 0.1667, 0.8333, 0.412], ["C", 0.0, 0.0, 0.412], ["C", 0.1667, 0.3333, 0.412], ["C", 0.3333, 0.6667, 0.412], ["C", 0.3333, 0.1667, 0.412], ["C", 0.5, 0.5, 0.412], ["C", 0.6667, 0.8333, 0.412], ["C", 0.5, 1.0, 0.412], ["C", 0.6667, 0.3333, 0.412], ["C", 0.8333, 0.6667, 0.412], ["C", 0.8333, 0.1667, 0.412], ["Si", 1.0, 0.5, 0.3715], ["Si", 0.1667, 0.8333, 0.3715], ["Si", 0.0, 0.0, 0.3715], ["Si", 0.1667, 0.3333, 0.3715], ["Si", 0.3333, 0.6667, 0.3715], ["Si", 0.3333, 0.1667, 0.3715], ["Si", 0.5, 0.5, 0.3715], ["Si", 0.6667, 0.8333, 0.3715], ["Si", 0.5, 1.0, 0.3715], ["Si", 0.6667, 0.3333, 0.3715], ["Si", 0.8333, 0.6667, 0.3715], ["Si", 0.8333, 0.1667, 0.3715], ["C", 0.1667, 0.6667, 0.3579], ["C", 0.3333, 0.0, 0.3579], ["C", 0.1667, 0.1667, 0.3579], ["C", 0.3333, 0.5, 0.3579], ["C", 0.5, 0.8333, 0.3579], ["C", 0.5, 0.3333, 0.3579], ["C", 0.6667, 0.6667, 0.3579], ["C", 0.8333, 0.0, 0.3579], ["C", 0.6667, 0.1667, 0.3579], ["C", 0.8333, 0.5, 0.3579], ["C", 0.0, 0.8333, 0.3579], ["C", 0.0, 0.3333, 0.3579], ["H", 0.1667, 0.6667, 0.335], ["H", 0.3333, 0.0, 0.335], ["H", 0.1667, 0.1667, 0.335], ["H", 0.3333, 0.5, 0.335], ["H", 0.5, 0.8333, 0.335], ["H", 0.5, 0.3333, 0.335], ["H", 0.6667, 0.6667, 0.335], ["H", 0.8333, 0.0, 0.335], ["H", 0.6667, 0.1667, 0.335], ["H", 0.8333, 0.5, 0.335], ["H", 0.0, 0.8333, 0.335], ["H", 0.0, 0.3333, 0.335], ["Si", 0.0058, 0.5029, 0.9999], ["Si", 0.1665, 0.8368, 0.0022], ["Si", 0.0022, 0.003, 0.0012], ["Si", 0.1714, 0.3371, 0.0021], ["Si", 0.3336, 0.674, 0.9986], ["Si", 0.3356, 0.1717, 0.0009], ["Si", 0.4997, 0.5024, 0.9998], ["Si", 0.6694, 0.8423, 0.9965], ["Si", 0.5035, 0.0076, 0.0005], ["Si", 0.6687, 0.3378, 0.9993], ["Si", 0.8369, 0.6713, 0.0003], ["Si", 0.8427, 0.1786, 0.9986], ["C", 0.1687, 0.6705, 0.0135], ["C", 0.3354, 0.0046, 0.0135], ["C", 0.1682, 0.1684, 0.0145], ["C", 0.3364, 0.5081, 0.0135], ["C", 0.5026, 0.8381, 0.0119], ["C", 0.5029, 0.3377, 0.0138], ["C", 0.6678, 0.6723, 0.011], ["C", 0.8348, 0.0061, 0.0117], ["C", 0.6722, 0.1725, 0.0128], ["C", 0.8368, 0.5035, 0.0126], ["C", 1.0, 0.8363, 0.0154], ["C", 0.0051, 0.3381, 0.0142], ["Si", 0.1669, 0.6667, 0.0541], ["Si", 0.3338, 0.0011, 0.0542], ["Si", 0.1668, 0.1666, 0.0546], ["Si", 0.334, 0.502, 0.054], ["Si", 0.5007, 0.8338, 0.0533], ["Si", 0.5007, 0.3341, 0.0541], ["Si", 0.6667, 0.668, 0.0531], ["Si", 0.8329, 0.0009, 0.0533], ["Si", 0.668, 0.1678, 0.0536], ["Si", 0.8339, 0.5005, 0.0537], ["Si", 0.9997, 0.8336, 0.0548], ["Si", 0.0005, 0.3338, 0.0543], ["C", 0.1667, 0.5, 0.0673], ["C", 0.3333, 0.8333, 0.0673], ["C", 0.1667, 1.0, 0.0673], ["C", 0.3333, 0.3333, 0.0673], ["C", 0.5, 0.6667, 0.0673], ["C", 0.5, 0.1667, 0.0673], ["C", 0.6667, 0.5, 0.0673], ["C", 0.8333, 0.8333, 0.0673], ["C", 0.6667, 1.0, 0.0673], ["C", 0.8333, 0.3333, 0.0673], ["C", 0.0, 0.6667, 0.0673], ["C", 0.0, 0.1667, 0.0673], ["Si", 0.1667, 0.5, 0.1079], ["Si", 0.3333, 0.8333, 0.1079], ["Si", 0.1667, 1.0, 0.1079], ["Si", 0.3333, 0.3333, 0.1079], ["Si", 0.5, 0.6667, 0.1079], ["Si", 0.5, 0.1667, 0.1079], ["Si", 0.6667, 0.5, 0.1079], ["Si", 0.8333, 0.8333, 0.1079], ["Si", 0.6667, 1.0, 0.1079], ["Si", 0.8333, 0.3333, 0.1079], ["Si", 0.0, 0.6667, 0.1079], ["Si", 0.0, 0.1667, 0.1079], ["C", 0.1667, 0.6667, 0.1214], ["C", 0.3333, 0.0, 0.1214], ["C", 0.1667, 0.1667, 0.1214], ["C", 0.3333, 0.5, 0.1214], ["C", 0.5, 0.8333, 0.1214], ["C", 0.5, 0.3333, 0.1214], ["C", 0.6667, 0.6667, 0.1214], ["C", 0.8333, 0.0, 0.1214], ["C", 0.6667, 0.1667, 0.1214], ["C", 0.8333, 0.5, 0.1214], ["C", 0.0, 0.8333, 0.1214], ["C", 0.0, 0.3333, 0.1214], ["Si", 0.1667, 0.6667, 0.1619], ["Si", 0.3333, 0.0, 0.1619], ["Si", 0.1667, 0.1667, 0.1619], ["Si", 0.3333, 0.5, 0.1619], ["Si", 0.5, 0.8333, 0.1619], ["Si", 0.5, 0.3333, 0.1619], ["Si", 0.6667, 0.6667, 0.1619], ["Si", 0.8333, 0.0, 0.1619], ["Si", 0.6667, 0.1667, 0.1619], ["Si", 0.8333, 0.5, 0.1619], ["Si", 0.0, 0.8333, 0.1619], ["Si", 0.0, 0.3333, 0.1619], ["C", 1.0, 0.5, 0.1753], ["C", 0.1667, 0.8333, 0.1753], ["C", 0.0, 0.0, 0.1753], ["C", 0.1667, 0.3333, 0.1753], ["C", 0.3333, 0.6667, 0.1753], ["C", 0.3333, 0.1667, 0.1753], ["C", 0.5, 0.5, 0.1753], ["C", 0.6667, 0.8333, 0.1753], ["C", 0.5, 1.0, 0.1753], ["C", 0.6667, 0.3333, 0.1753], ["C", 0.8333, 0.6667, 0.1753], ["C", 0.8333, 0.1667, 0.1753], ["Si", 1.0, 0.5, 0.2158], ["Si", 0.1667, 0.8333, 0.2158], ["Si", 0.0, 0.0, 0.2158], ["Si", 0.1667, 0.3333, 0.2158], ["Si", 0.3333, 0.6667, 0.2158], ["Si", 0.3333, 0.1667, 0.2158], ["Si", 0.5, 0.5, 0.2158], ["Si", 0.6667, 0.8333, 0.2158], ["Si", 0.5, 1.0, 0.2158], ["Si", 0.6667, 0.3333, 0.2158], ["Si", 0.8333, 0.6667, 0.2158], ["Si", 0.8333, 0.1667, 0.2158], ["C", 0.1667, 0.6667, 0.2294], ["C", 0.3333, 0.0, 0.2294], ["C", 0.1667, 0.1667, 0.2294], ["C", 0.3333, 0.5, 0.2294], ["C", 0.5, 0.8333, 0.2294], ["C", 0.5, 0.3333, 0.2294], ["C", 0.6667, 0.6667, 0.2294], ["C", 0.8333, 0.0, 0.2294], ["C", 0.6667, 0.1667, 0.2294], ["C", 0.8333, 0.5, 0.2294], ["C", 0.0, 0.8333, 0.2294], ["C", 0.0, 0.3333, 0.2294], ["H", 0.1667, 0.6667, 0.2523], ["H", 0.3333, 0.0, 0.2523], ["H", 0.1667, 0.1667, 0.2523], ["H", 0.3333, 0.5, 0.2523], ["H", 0.5, 0.8333, 0.2523], ["H", 0.5, 0.3333, 0.2523], ["H", 0.6667, 0.6667, 0.2523], ["H", 0.8333, 0.0, 0.2523], ["H", 0.6667, 0.1667, 0.2523], ["H", 0.8333, 0.5, 0.2523], ["H", 0.0, 0.8333, 0.2523], ["H", 0.0, 0.3333, 0.2523], ["O", 0.3164, 0.8504, 0.8341], ["Si", 0.6807, 0.8931, 0.9263], ["O", 0.346, 0.8874, 0.6636], ["O", 0.2055, 0.1797, 0.7256], ["Mg", 0.9252, 0.8937, 0.8864], ["Si", 0.3785, 0.2465, 0.8079], ["O", 0.9267, 0.0458, 0.8031], ["O", 0.4722, 0.2255, 0.7353], ["O", 0.3838, 0.6123, 0.768], ["O", 0.9795, 0.4726, 0.6203], ["O", 0.4467, 0.9113, 0.7565], ["Si", 0.9282, 0.1155, 0.8351], ["O", 0.7024, 0.8556, 0.6223], ["Si", 0.2302, 0.4165, 0.9056], ["Mg", 0.1739, 0.5024, 0.6901], ["O", 0.7006, 0.9618, 0.769], ["O", 0.6988, 0.3381, 0.6213], ["O", 0.7198, 0.7897, 0.9084], ["O", 0.5047, 0.7959, 0.8069], ["O", 0.3364, 0.1921, 0.9657], ["Si", 0.8739, 0.0231, 0.7704], ["O", 0.4869, 0.8696, 0.9226], ["O", 0.6404, 0.4483, 0.9151], ["O", 0.0193, 0.4919, 0.9652], ["O", 0.9791, 0.1718, 0.6993], ["Si", 0.6778, 0.6844, 0.7], ["O", 0.2025, 0.7326, 0.9134], ["Si", 0.4792, 0.0253, 0.9323], ["Mg", 0.5439, 0.1012, 0.7392], ["Mg", 0.9483, 0.5729, 0.7087], ["Si", 0.7123, 0.2802, 0.6902], ["O", 0.0209, 0.0194, 0.6212], ["O", 0.749, 0.4338, 0.7], ["O", 0.8601, 0.6936, 0.9652], ["O", 0.2927, 0.6798, 0.6233], ["O", 0.8697, 0.21, 0.9638], ["O", 0.338, 0.0832, 0.8177], ["Si", 0.5062, 0.0186, 0.6567], ["Si", 0.9193, 0.2433, 0.723], ["Si", 0.3267, 0.7117, 0.929], ["O", 0.5746, 0.7063, 0.7225], ["O", 0.003, 0.9822, 0.9661], ["O", 0.8344, 0.1843, 0.6192], ["Si", 0.4125, 0.5946, 0.7348], ["Si", 0.3311, 0.3322, 0.9529], ["Mg", 0.6746, 0.5992, 0.8896], ["O", 0.6339, 0.9832, 0.6637], ["O", 0.5178, 0.0844, 0.8607], ["O", 0.7554, 0.049, 0.9132], ["O", 0.0449, 0.2891, 0.8298], ["O", 0.3407, 0.5862, 0.9136], ["O", 0.9348, 0.1783, 0.7533], ["O", 0.1544, 0.3002, 0.6211], ["O", 0.8131, 0.6915, 0.7172], ["Si", 0.3593, 0.2763, 0.742], ["Si", 0.6496, 0.8459, 0.6556], ["O", 0.5539, 0.0531, 0.8037], ["O", 0.2233, 0.4023, 0.8721], ["Si", 0.9546, 0.354, 0.9426], ["O", 0.0461, 0.616, 0.8416], ["O", 0.1475, 0.836, 0.9675], ["O", 0.147, 0.8092, 0.6233], ["O", 0.4746, 0.4787, 0.9649], ["Si", 0.6229, 0.5175, 0.8246], ["Si", 0.0062, 0.8388, 0.9547], ["O", 0.5027, 0.0204, 0.966], ["Si", 0.9631, 0.8313, 0.7301], ["Si", 0.9311, 0.6772, 0.8409], ["Si", 0.444, 0.0196, 0.8312], ["Si", 0.1866, 0.8759, 0.9056], ["O", 0.5688, 0.5331, 0.8551], ["O", 0.5817, 0.5458, 0.6791], ["O", 0.2964, 0.6301, 0.7203], ["O", 0.114, 0.6322, 0.6705], ["O", 0.668, 0.3386, 0.9648], ["O", 0.7515, 0.8252, 0.678], ["Si", 0.1613, 0.7435, 0.8192], ["Si", 0.1629, 0.1624, 0.6352], ["O", 0.3074, 0.1661, 0.6215], ["O", 0.3225, 0.2582, 0.7766], ["O", 0.4886, 0.4992, 0.6252], ["O", 0.0609, 0.7547, 0.7339], ["O", 0.5709, 0.5927, 0.8003], ["O", 0.7818, 0.0944, 0.8467], ["Si", 0.2124, 0.3752, 0.8382], ["O", 0.2932, 0.4446, 0.6694], ["O", 0.0313, 0.8521, 0.9207], ["O", 0.401, 0.4383, 0.7319], ["O", 0.3255, 0.6882, 0.9635], ["O", 0.3073, 0.5246, 0.8212], ["O", 0.19, 0.3324, 0.9675], ["O", 0.2731, 0.2635, 0.8313], ["O", 0.3242, 0.9985, 0.9233], ["Si", 0.6844, 0.3462, 0.9297], ["O", 0.996, 0.0414, 0.8563], ["O", 0.1684, 0.1483, 0.6685], ["O", 0.8719, 0.7066, 0.8702], ["O", 0.0537, 0.8237, 0.8221], ["O", 0.0221, 0.9406, 0.7029], ["O", 0.1747, 0.6992, 0.788], ["Mg", 0.6927, 0.1192, 0.8791], ["O", 0.4912, 0.7058, 0.6565], ["Si", 0.0937, 0.1127, 0.6998], ["Si", 0.4526, 0.5369, 0.6584], ["Mg", 0.1545, 0.0182, 0.8414], ["O", 0.5937, 0.1749, 0.918], ["O", 0.8371, 0.3045, 0.6664], ["Si", 0.5481, 0.9246, 0.784], ["O", 0.5475, 0.3495, 0.813], ["O", 0.7401, 0.1877, 0.717], ["O", 0.0738, 0.3622, 0.9203], ["O", 0.6701, 0.8576, 0.9612], ["O", 0.5076, 0.0359, 0.6218], ["O", 0.8464, 0.3766, 0.9221], ["O", 0.7949, 0.5797, 0.8204], ["Mg", 0.2414, 0.7408, 0.7501], ["Si", 0.4407, 0.627, 0.8004], ["O", 0.3043, 0.3276, 0.9192], ["Si", 0.219, 0.7443, 0.6471], ["Si", 0.8391, 0.3269, 0.6332], ["O", 0.0032, 0.4151, 0.7175], ["O", 0.9223, 0.9151, 0.7548], ["O", 0.5533, 0.1622, 0.6761], ["O", 0.1681, 0.928, 0.8757]]}, "structure_after_r2scan": {"lattice_angstrom": [[9.228, 5.328, 0.0], [-9.228, 5.328, 0.0], [0.0, 0.0, 46.662]], "sites_fractional": [["Si", 0.9988, 0.4956, 0.5861], ["Si", 0.1635, 0.8257, 0.589], ["Si", 0.0007, 0.0022, 0.5869], ["Si", 0.1626, 0.3265, 0.5872], ["Si", 0.327, 0.6668, 0.5887], ["Si", 0.3286, 0.1633, 0.5872], ["Si", 0.4934, 0.4952, 0.5901], ["Si", 0.6692, 0.8355, 0.5886], ["Si", 0.5002, 0.003, 0.5879], ["Si", 0.6649, 0.3304, 0.5871], ["Si", 0.831, 0.6646, 0.5805], ["Si", 0.8319, 0.1667, 0.5859], ["C", 0.1624, 0.6633, 0.5733], ["C", 0.3294, 0.9958, 0.5749], ["C", 0.1657, 0.1645, 0.572], ["C", 0.3304, 0.4993, 0.5756], ["C", 0.4998, 0.8329, 0.5756], ["C", 0.4983, 0.332, 0.5752], ["C", 0.6622, 0.6637, 0.5752], ["C", 0.8329, 0.9995, 0.574], ["C", 0.6648, 0.1658, 0.5727], ["C", 0.8316, 0.4985, 0.5731], ["C", 0.9992, 0.8324, 0.5747], ["C", 1.0, 0.3313, 0.5728], ["Si", 0.1663, 0.666, 0.5334], ["Si", 0.3325, 0.9988, 0.534], ["Si", 0.1664, 0.1666, 0.5328], ["Si", 0.3324, 0.4996, 0.5344], ["Si", 0.5001, 0.8336, 0.5343], ["Si", 0.4992, 0.3327, 0.5341], ["Si", 0.6649, 0.6657, 0.5332], ["Si", 0.8333, 0.0006, 0.5335], ["Si", 0.6657, 0.1661, 0.5331], ["Si", 0.8331, 0.4994, 0.5324], ["Si", 0.0009, 0.8338, 0.533], ["Si", 0.0009, 0.3331, 0.533], ["C", 0.1667, 0.5, 0.52], ["C", 0.3333, 0.8333, 0.52], ["C", 0.1667, 1.0, 0.52], ["C", 0.3333, 0.3333, 0.52], ["C", 0.5, 0.6667, 0.52], ["C", 0.5, 0.1667, 0.52], ["C", 0.6667, 0.5, 0.52], ["C", 0.8333, 0.8333, 0.52], ["C", 0.6667, 1.0, 0.52], ["C", 0.8333, 0.3333, 0.52], ["C", 0.0, 0.6667, 0.52], ["C", 0.0, 0.1667, 0.52], ["Si", 0.1667, 0.5, 0.4794], ["Si", 0.3333, 0.8333, 0.4794], ["Si", 0.1667, 1.0, 0.4794], ["Si", 0.3333, 0.3333, 0.4794], ["Si", 0.5, 0.6667, 0.4794], ["Si", 0.5, 0.1667, 0.4794], ["Si", 0.6667, 0.5, 0.4794], ["Si", 0.8333, 0.8333, 0.4794], ["Si", 0.6667, 1.0, 0.4794], ["Si", 0.8333, 0.3333, 0.4794], ["Si", 0.0, 0.6667, 0.4794], ["Si", 0.0, 0.1667, 0.4794], ["C", 0.1667, 0.6667, 0.4659], ["C", 0.3333, 0.0, 0.4659], ["C", 0.1667, 0.1667, 0.4659], ["C", 0.3333, 0.5, 0.4659], ["C", 0.5, 0.8333, 0.4659], ["C", 0.5, 0.3333, 0.4659], ["C", 0.6667, 0.6667, 0.4659], ["C", 0.8333, 0.0, 0.4659], ["C", 0.6667, 0.1667, 0.4659], ["C", 0.8333, 0.5, 0.4659], ["C", 0.0, 0.8333, 0.4659], ["C", 0.0, 0.3333, 0.4659], ["Si", 0.1667, 0.6667, 0.4254], ["Si", 0.3333, 0.0, 0.4254], ["Si", 0.1667, 0.1667, 0.4254], ["Si", 0.3333, 0.5, 0.4254], ["Si", 0.5, 0.8333, 0.4254], ["Si", 0.5, 0.3333, 0.4254], ["Si", 0.6667, 0.6667, 0.4254], ["Si", 0.8333, 0.0, 0.4254], ["Si", 0.6667, 0.1667, 0.4254], ["Si", 0.8333, 0.5, 0.4254], ["Si", 0.0, 0.8333, 0.4254], ["Si", 0.0, 0.3333, 0.4254], ["C", 1.0, 0.5, 0.412], ["C", 0.1667, 0.8333, 0.412], ["C", 0.0, 0.0, 0.412], ["C", 0.1667, 0.3333, 0.412], ["C", 0.3333, 0.6667, 0.412], ["C", 0.3333, 0.1667, 0.412], ["C", 0.5, 0.5, 0.412], ["C", 0.6667, 0.8333, 0.412], ["C", 0.5, 1.0, 0.412], ["C", 0.6667, 0.3333, 0.412], ["C", 0.8333, 0.6667, 0.412], ["C", 0.8333, 0.1667, 0.412], ["Si", 1.0, 0.5, 0.3715], ["Si", 0.1667, 0.8333, 0.3715], ["Si", 0.0, 0.0, 0.3715], ["Si", 0.1667, 0.3333, 0.3715], ["Si", 0.3333, 0.6667, 0.3715], ["Si", 0.3333, 0.1667, 0.3715], ["Si", 0.5, 0.5, 0.3715], ["Si", 0.6667, 0.8333, 0.3715], ["Si", 0.5, 1.0, 0.3715], ["Si", 0.6667, 0.3333, 0.3715], ["Si", 0.8333, 0.6667, 0.3715], ["Si", 0.8333, 0.1667, 0.3715], ["C", 0.1667, 0.6667, 0.3579], ["C", 0.3333, 0.0, 0.3579], ["C", 0.1667, 0.1667, 0.3579], ["C", 0.3333, 0.5, 0.3579], ["C", 0.5, 0.8333, 0.3579], ["C", 0.5, 0.3333, 0.3579], ["C", 0.6667, 0.6667, 0.3579], ["C", 0.8333, 0.0, 0.3579], ["C", 0.6667, 0.1667, 0.3579], ["C", 0.8333, 0.5, 0.3579], ["C", 0.0, 0.8333, 0.3579], ["C", 0.0, 0.3333, 0.3579], ["H", 0.1667, 0.6667, 0.335], ["H", 0.3333, 0.0, 0.335], ["H", 0.1667, 0.1667, 0.335], ["H", 0.3333, 0.5, 0.335], ["H", 0.5, 0.8333, 0.335], ["H", 0.5, 0.3333, 0.335], ["H", 0.6667, 0.6667, 0.335], ["H", 0.8333, 0.0, 0.335], ["H", 0.6667, 0.1667, 0.335], ["H", 0.8333, 0.5, 0.335], ["H", 0.0, 0.8333, 0.335], ["H", 0.0, 0.3333, 0.335], ["Si", 0.0047, 0.4991, 0.9998], ["Si", 0.166, 0.8336, 0.0023], ["Si", 0.0018, 0.9998, 0.001], ["Si", 0.1703, 0.3336, 0.0021], ["Si", 0.3328, 0.6689, 0.999], ["Si", 0.3347, 0.1681, 0.0011], ["Si", 0.4983, 0.4983, 0.9998], ["Si", 0.6681, 0.8375, 0.9968], ["Si", 0.5013, 0.0026, 0.0003], ["Si", 0.6668, 0.3329, 0.9994], ["Si", 0.8361, 0.6679, 0.0002], ["Si", 0.8409, 0.1744, 0.9987], ["C", 0.1679, 0.6672, 0.0135], ["C", 0.3346, 0.0013, 0.0137], ["C", 0.1671, 0.1652, 0.0147], ["C", 0.3355, 0.5045, 0.0137], ["C", 0.5016, 0.8345, 0.0121], ["C", 0.5024, 0.3346, 0.014], ["C", 0.6669, 0.6685, 0.0111], ["C", 0.8341, 0.0026, 0.0116], ["C", 0.6702, 0.168, 0.0128], ["C", 0.8355, 0.5, 0.0124], ["C", 0.9994, 0.8333, 0.0154], ["C", 0.0039, 0.3347, 0.0143], ["Si", 0.1667, 0.6661, 0.0539], ["Si", 0.3336, 0.0005, 0.0541], ["Si", 0.1664, 0.1659, 0.0545], ["Si", 0.3338, 0.5014, 0.0539], ["Si", 0.5005, 0.8332, 0.0532], ["Si", 0.5006, 0.3336, 0.054], ["Si", 0.6664, 0.6671, 0.053], ["Si", 0.8329, 0.0005, 0.0531], ["Si", 0.6676, 0.1669, 0.0535], ["Si", 0.8337, 0.4999, 0.0534], ["Si", 0.9996, 0.8332, 0.0547], ["Si", 0.0004, 0.3333, 0.0542], ["C", 0.1667, 0.5, 0.0673], ["C", 0.3333, 0.8333, 0.0673], ["C", 0.1667, 1.0, 0.0673], ["C", 0.3333, 0.3333, 0.0673], ["C", 0.5, 0.6667, 0.0673], ["C", 0.5, 0.1667, 0.0673], ["C", 0.6667, 0.5, 0.0673], ["C", 0.8333, 0.8333, 0.0673], ["C", 0.6667, 1.0, 0.0673], ["C", 0.8333, 0.3333, 0.0673], ["C", 0.0, 0.6667, 0.0673], ["C", 0.0, 0.1667, 0.0673], ["Si", 0.1667, 0.5, 0.1079], ["Si", 0.3333, 0.8333, 0.1079], ["Si", 0.1667, 1.0, 0.1079], ["Si", 0.3333, 0.3333, 0.1079], ["Si", 0.5, 0.6667, 0.1079], ["Si", 0.5, 0.1667, 0.1079], ["Si", 0.6667, 0.5, 0.1079], ["Si", 0.8333, 0.8333, 0.1079], ["Si", 0.6667, 1.0, 0.1079], ["Si", 0.8333, 0.3333, 0.1079], ["Si", 0.0, 0.6667, 0.1079], ["Si", 0.0, 0.1667, 0.1079], ["C", 0.1667, 0.6667, 0.1214], ["C", 0.3333, 0.0, 0.1214], ["C", 0.1667, 0.1667, 0.1214], ["C", 0.3333, 0.5, 0.1214], ["C", 0.5, 0.8333, 0.1214], ["C", 0.5, 0.3333, 0.1214], ["C", 0.6667, 0.6667, 0.1214], ["C", 0.8333, 0.0, 0.1214], ["C", 0.6667, 0.1667, 0.1214], ["C", 0.8333, 0.5, 0.1214], ["C", 0.0, 0.8333, 0.1214], ["C", 0.0, 0.3333, 0.1214], ["Si", 0.1667, 0.6667, 0.1619], ["Si", 0.3333, 0.0, 0.1619], ["Si", 0.1667, 0.1667, 0.1619], ["Si", 0.3333, 0.5, 0.1619], ["Si", 0.5, 0.8333, 0.1619], ["Si", 0.5, 0.3333, 0.1619], ["Si", 0.6667, 0.6667, 0.1619], ["Si", 0.8333, 0.0, 0.1619], ["Si", 0.6667, 0.1667, 0.1619], ["Si", 0.8333, 0.5, 0.1619], ["Si", 0.0, 0.8333, 0.1619], ["Si", 0.0, 0.3333, 0.1619], ["C", 1.0, 0.5, 0.1753], ["C", 0.1667, 0.8333, 0.1753], ["C", 0.0, 0.0, 0.1753], ["C", 0.1667, 0.3333, 0.1753], ["C", 0.3333, 0.6667, 0.1753], ["C", 0.3333, 0.1667, 0.1753], ["C", 0.5, 0.5, 0.1753], ["C", 0.6667, 0.8333, 0.1753], ["C", 0.5, 1.0, 0.1753], ["C", 0.6667, 0.3333, 0.1753], ["C", 0.8333, 0.6667, 0.1753], ["C", 0.8333, 0.1667, 0.1753], ["Si", 1.0, 0.5, 0.2158], ["Si", 0.1667, 0.8333, 0.2158], ["Si", 0.0, 0.0, 0.2158], ["Si", 0.1667, 0.3333, 0.2158], ["Si", 0.3333, 0.6667, 0.2158], ["Si", 0.3333, 0.1667, 0.2158], ["Si", 0.5, 0.5, 0.2158], ["Si", 0.6667, 0.8333, 0.2158], ["Si", 0.5, 1.0, 0.2158], ["Si", 0.6667, 0.3333, 0.2158], ["Si", 0.8333, 0.6667, 0.2158], ["Si", 0.8333, 0.1667, 0.2158], ["C", 0.1667, 0.6667, 0.2294], ["C", 0.3333, 0.0, 0.2294], ["C", 0.1667, 0.1667, 0.2294], ["C", 0.3333, 0.5, 0.2294], ["C", 0.5, 0.8333, 0.2294], ["C", 0.5, 0.3333, 0.2294], ["C", 0.6667, 0.6667, 0.2294], ["C", 0.8333, 0.0, 0.2294], ["C", 0.6667, 0.1667, 0.2294], ["C", 0.8333, 0.5, 0.2294], ["C", 0.0, 0.8333, 0.2294], ["C", 0.0, 0.3333, 0.2294], ["H", 0.1667, 0.6667, 0.2523], ["H", 0.3333, 0.0, 0.2523], ["H", 0.1667, 0.1667, 0.2523], ["H", 0.3333, 0.5, 0.2523], ["H", 0.5, 0.8333, 0.2523], ["H", 0.5, 0.3333, 0.2523], ["H", 0.6667, 0.6667, 0.2523], ["H", 0.8333, 0.0, 0.2523], ["H", 0.6667, 0.1667, 0.2523], ["H", 0.8333, 0.5, 0.2523], ["H", 0.0, 0.8333, 0.2523], ["H", 0.0, 0.3333, 0.2523], ["O", 0.3004, 0.8, 0.8335], ["Si", 0.6735, 0.8725, 0.9265], ["O", 0.3459, 0.8747, 0.6639], ["O", 0.1988, 0.1701, 0.7265], ["Mg", 0.9069, 0.8625, 0.8868], ["Si", 0.3662, 0.202, 0.8093], ["O", 0.9271, 0.0127, 0.8029], ["O", 0.4434, 0.1604, 0.7356], ["O", 0.3835, 0.5773, 0.7683], ["O", 0.9744, 0.4711, 0.6207], ["O", 0.4375, 0.8643, 0.7587], ["Si", 0.9188, 0.0795, 0.8346], ["O", 0.6953, 0.8408, 0.6228], ["Si", 0.2221, 0.3992, 0.9053], ["Mg", 0.1699, 0.4795, 0.6896], ["O", 0.6951, 0.9284, 0.7707], ["O", 0.6941, 0.3369, 0.6216], ["O", 0.7045, 0.7613, 0.9091], ["O", 0.5047, 0.7531, 0.8085], ["O", 0.3345, 0.1856, 0.966], ["Si", 0.8685, 0.991, 0.7706], ["O", 0.4828, 0.8528, 0.923], ["O", 0.6209, 0.4222, 0.9157], ["O", 0.0186, 0.4857, 0.9652], ["O", 0.9674, 0.1351, 0.6995], ["Si", 0.6809, 0.6638, 0.6993], ["O", 0.1954, 0.7154, 0.9152], ["Si", 0.4748, 0.0091, 0.932], ["Mg", 0.5328, 0.0506, 0.7394], ["Mg", 0.9145, 0.5255, 0.7203], ["Si", 0.7017, 0.2559, 0.6929], ["O", 0.0217, 0.015, 0.6215], ["O", 0.7206, 0.3886, 0.7101], ["O", 0.8605, 0.6908, 0.9652], ["O", 0.3048, 0.6777, 0.6226], ["O", 0.8665, 0.2039, 0.9639], ["O", 0.3217, 0.0369, 0.8186], ["Si", 0.5052, 0.0047, 0.6567], ["Si", 0.9096, 0.2081, 0.7231], ["Si", 0.3222, 0.695, 0.9294], ["O", 0.5751, 0.676, 0.7226], ["O", 0.004, 0.9782, 0.9659], ["O", 0.8317, 0.1858, 0.6205], ["Si", 0.4157, 0.5559, 0.7353], ["Si", 0.3294, 0.3251, 0.953], ["Mg", 0.6581, 0.5712, 0.8897], ["O", 0.6315, 0.9676, 0.6641], ["O", 0.4959, 0.0301, 0.8624], ["O", 0.7536, 0.026, 0.9122], ["O", 0.0352, 0.2534, 0.8303], ["O", 0.3332, 0.5697, 0.9131], ["O", 0.9251, 0.1455, 0.7537], ["O", 0.1518, 0.2941, 0.6217], ["O", 0.818, 0.6689, 0.7156], ["Si", 0.3545, 0.2383, 0.743], ["Si", 0.647, 0.8296, 0.6564], ["O", 0.5392, 0.0072, 0.8057], ["O", 0.2142, 0.3746, 0.872], ["Si", 0.9513, 0.3476, 0.9427], ["O", 0.0322, 0.5735, 0.8442], ["O", 0.147, 0.8318, 0.9675], ["O", 0.1501, 0.8, 0.6235], ["O", 0.4716, 0.4725, 0.965], ["Si", 0.6097, 0.4719, 0.826], ["Si", 0.0069, 0.8351, 0.9545], ["O", 0.4944, 0.0074, 0.9658], ["Si", 0.9661, 0.8051, 0.7304], ["Si", 0.9177, 0.635, 0.8429], ["Si", 0.4244, 0.9703, 0.8324], ["Si", 0.1826, 0.8576, 0.9052], ["O", 0.5535, 0.4973, 0.8554], ["O", 0.5895, 0.5278, 0.6775], ["O", 0.293, 0.5832, 0.7213], ["O", 0.1255, 0.6112, 0.6685], ["O", 0.6627, 0.3264, 0.9649], ["O", 0.7522, 0.8097, 0.6785], ["Si", 0.1425, 0.6922, 0.8198], ["Si", 0.1633, 0.1575, 0.6359], ["O", 0.3082, 0.1645, 0.6218], ["O", 0.3179, 0.2193, 0.7777], ["O", 0.4907, 0.4936, 0.6246], ["O", 0.0521, 0.7195, 0.7374], ["O", 0.5626, 0.5431, 0.8], ["O", 0.769, 0.0547, 0.845], ["Si", 0.2031, 0.3368, 0.8384], ["O", 0.2971, 0.4214, 0.6698], ["O", 0.0308, 0.8441, 0.9203], ["O", 0.4236, 0.4081, 0.7343], ["O", 0.3247, 0.6747, 0.9638], ["O", 0.3003, 0.4822, 0.8206], ["O", 0.1896, 0.3275, 0.9676], ["O", 0.2593, 0.2206, 0.8321], ["O", 0.3215, 0.9843, 0.9222], ["Si", 0.6771, 0.3289, 0.9299], ["O", 0.9831, 0.0047, 0.8564], ["O", 0.1646, 0.1298, 0.6689], ["O", 0.8595, 0.6747, 0.8712], ["O", 0.0368, 0.7747, 0.8221], ["O", 0.0382, 0.9196, 0.7043], ["O", 0.1508, 0.6371, 0.7893], ["Mg", 0.6816, 0.0804, 0.8774], ["O", 0.4901, 0.688, 0.6591], ["Si", 0.0925, 0.0891, 0.7004], ["Si", 0.4552, 0.5198, 0.6585], ["Mg", 0.1334, 0.9735, 0.8401], ["O", 0.5955, 0.1575, 0.9183], ["O", 0.8292, 0.3117, 0.6679], ["Si", 0.5414, 0.8829, 0.7862], ["O", 0.5339, 0.3011, 0.8164], ["O", 0.7308, 0.1488, 0.7161], ["O", 0.0675, 0.3498, 0.9203], ["O", 0.6682, 0.8476, 0.9615], ["O", 0.5083, 0.0269, 0.6221], ["O", 0.8429, 0.3717, 0.9227], ["O", 0.781, 0.5291, 0.8232], ["Mg", 0.2381, 0.6887, 0.7527], ["Si", 0.4374, 0.5848, 0.8007], ["O", 0.2975, 0.3133, 0.9195], ["Si", 0.2237, 0.7319, 0.6465], ["Si", 0.8339, 0.3282, 0.6343], ["O", 0.9918, 0.3813, 0.7186], ["O", 0.9166, 0.885, 0.7543], ["O", 0.5495, 0.1465, 0.6762], ["O", 0.1629, 0.8932, 0.8741]]}, "definitions": "The barrier for holes is the channel's valence edge less the insulator's, and that for electrons is the insulator's conduction edge less the channel's. By our own rule, the glass's valence edge passes over one filled level for every 20 anions, which in oxides usually puts it 0.2 to 0.7 eV under the highest, and with nitrogen can put it further. Its conduction edge passes over up to as many empty levels that are spread over fewer than ten atoms.", "run_times": ["r²SCAN and HSE06 on the channel's crystal (8 atoms): 8 s on 16 vCPUs (Intel Xeon).", "melt, quench and vibrations of the glass with PET-MAD, 6 runs (112 atoms): 4,597 to 8,632 s each on 4 vCPUs (AMD EPYC).", "r²SCAN relaxation of the glass in the DFT code, 6 runs (112 atoms): 106 to 1,488 s each on 16 vCPUs (AMD EPYC, Intel Xeon).", "levels of the glass in the DFT code, once with HSE06 and twice with dielectric-dependent PBE0, 6 runs (112 atoms): 199 to 477 s each on 16 vCPUs (AMD EPYC, Intel Xeon).", "melt and quench of the insulator on the channel with PET-MAD, 10 runs (292 atoms): 1,307 to 2,851 s each on 16 vCPUs (AMD EPYC).", "r²SCAN relaxation of the stack in the DFT code, 10 runs (388 atoms): 196 to 830 s each on 16 vCPUs (AMD EPYC, Intel Xeon)."]}